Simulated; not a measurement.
{"formula": "Pd8Ge2P", "space_group": "C2/m", "property": "relaxed structure and formation energy", "method": {"name": "r²SCAN", "program": "dft", "known_error": "On alloys and other crystals with few anions or none in our tests, it missed measured formation enthalpies by 0.05 eV per atom and volumes by 1.5% on average. Its competing phases and elements may have used any of our builds. Put on one zero, their energies agreed within 0.13 meV per atom in nine of ten, but about one magnetic run in fifty ended in another state."}, "notes": ["A learned potential took the relaxation's first steps, and DFT finished it. No distortion of lower symmetry was looked for, except any that an order of spins or orbitals brings, so the crystal may be unstable against one.", "The hull is built from a list of measured and predicted phases of these elements, in the same method. Most of those were relaxed by a learned potential and then loosely by DFT, which in a few left the potential's cell as it was.", "In our tests the cohesive energies of 22 transition metals missed by 0.4 eV per atom on average, and a compound carries its elements' errors in proportion.", "The states at the Fermi level are averaged over about 0.1 eV.", "A label such as Pd1 counts that element's sites, in the structure's order.", "The formation energy is relative to fcc Pd (ferromagnetic in r²SCAN, unlike the real metal; the moments lower that metal by about 10 meV per Pd atom), diamond Ge and black P (measured enthalpies usually start from red P or else from white P, which lies higher).", "Our list of phases has no other structure of this formula, so none was compared."], "structure": {"cell": {"a": 14.897, "b": 4.111, "c": 5.59, "beta": 107.29}, "sites": [["Pd", "4i", 0.0925, 0, 0.4296], ["Pd", "4i", 0.1569, 0, 0.9647], ["Pd", "4i", 0.2908, 0, 0.6939], ["Pd", "4i", 0.4741, 0, 0.2165], ["Ge", "4i", 0.3197, 0, 0.2934], ["P", "2a", 0, 0, 0]], "relaxed_in": "r²SCAN", "before_relaxation": {"source": "a calculated one from the Alexandria database", "space_group": "C2/m", "cell": {"a": 14.979, "b": 4.159, "c": 5.633, "beta": 107.44}, "sites": [["Pd", "4i", 0.0929, 0, 0.43], ["Pd", "4i", 0.1566, 0, 0.9642], ["Pd", "4i", 0.2918, 0, 0.6957], ["Pd", "4i", 0.4746, 0, 0.2171], ["Ge", "4i", 0.3195, 0, 0.2928], ["P", "2a", 0, 0, 0]]}}, "values": {"formation_energy_eV_per_atom": -0.47, "energy_above_hull_meV_per_atom": 19, "cohesive_energy_eV_per_atom": 4.47, "band_gap_eV": 0.0, "states_at_fermi_level_per_eV_per_atom": 0.31, "unenhanced_sommerfeld_coefficient_mJ_per_K2_per_mol_of_atoms": 0.74, "density_g_per_cm3": 10.44, "volume_Å3_per_atom": 14.86, "magnetic_order": "none", "dimensions_of_bonding": 3, "is_polar": false, "nearest_neighbours_Å": {"Pd–P": 2.39, "Pd–Ge": 2.4}, "neighbours": {"Pd1": "1 P at 2.39 Å, 2 Ge at 2.67 Å and 8 Pd at 2.74 to 3.08 Å", "Pd2": "1 P at 2.40 Å, 3 Ge (1 at 2.57 and 2 at 2.59 Å) and 7 Pd at 2.76 to 3.03 Å", "Pd3": "3 Ge (1 at 2.40 and 2 at 2.65 Å) and 8 Pd at 2.76 to 2.97 Å", "Pd4": "1 Ge at 2.46 Å, 2 P at 2.47 Å and 6 Pd at 2.74 to 3.03 Å", "Ge": "9 Pd at 2.40 to 2.67 Å", "P": "8 Pd (2 at 2.39, 2 at 2.40 and 4 at 2.47 Å) [PPd₈ cube]"}, "shortest_distances_of_other_pairs_Å": {"Ge–Ge": 3.91}, "lowest_mixture_of_other_formulas": [{"formula": "Pd21Ge8", "space_group": "I4_1/a", "share_of_atoms": 0.527, "formation_energy_eV_per_atom": -0.468, "structure_is_from": "the Materials Project"}, {"formula": "Pd3P", "space_group": "Pnma", "share_of_atoms": 0.364, "formation_energy_eV_per_atom": -0.509, "structure_is_from": "the Materials Project"}, {"formula": "Pd2Ge", "space_group": "P-62m", "share_of_atoms": 0.109, "formation_energy_eV_per_atom": -0.522, "structure_is_from": "the Materials Project"}], "energy_above_that_mixture_meV_per_atom": 19}, "notes_on_the_results": {"notes": ["The relaxed crystal is itself among the listed phases, one from Alexandria.", "No lower state came from starting with parallel spins."]}, "run_times": {"relaxation_and_ground_state": ["The learned potential PET-MAD, first guess at the structure, which DFT may not use (11 atoms): 14 s on 4 vCPUs (Intel Xeon).", "r²SCAN single point, 2 runs (11 atoms): 16 s (200 k-points, light settings) and 22 s (72 k-points, spin-polarised) on 4 vCPUs (AMD EPYC).", "r²SCAN single point, 3 runs (11 atoms): from 9 s (200 k-points, spin-polarised, light settings) to 20 s (576 k-points) on 16 vCPUs (AMD EPYC), summing to 39 s.", "r²SCAN relaxation, 2 runs (11 atoms, 5 steps): 12 s (243 k-points) and 30 s (576 k-points) on 16 vCPUs (AMD EPYC).", "r²SCAN single point with band energies (11 atoms, 315 k-points, bands at 404 k-points): 19 s on 16 vCPUs (AMD EPYC).", "Together these used 30 vCPU-minutes."]}}